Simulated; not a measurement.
{"formula": "Mg3InBi", "space_group": "Cmcm", "property": "relaxed structure and formation energy", "method": {"name": "r²SCAN+rVV10", "program": "dft"}, "notes": ["A learned potential took the relaxation's first steps, and DFT finished it. No distortion of lower symmetry was looked for, except any that an order of spins or orbitals brings, so the crystal may be unstable against one.", "The hull is built from a list of measured and predicted phases of these elements, in the same method. Most of those were relaxed by a learned potential and then loosely by DFT, which in a few left the potential's cell as it was.", "Without spin–orbit coupling, which lowers free atoms of Tl, Pb, Bi and Po, the cohesive energy is too high.", "The states at the Fermi level are averaged over about 0.1 eV.", "A label such as Mg1 counts that element's sites, in the structure's order.", "The formation energy is relative to hcp Mg, fcc In and rhombohedral Bi.", "Our list of phases has no other structure of this formula, so none was compared."], "structure": {"cell": {"a": 4.356, "b": 17.446, "c": 6.325}, "sites": [["Mg", "4c", 0, 0.1948, 0.25], ["Mg", "8f", 0, 0.4067, 0.5012], ["In", "4c", 0, 0.0096, 0.25], ["Bi", "4c", 0, 0.816, 0.25]], "relaxed_in": "r²SCAN+rVV10", "before_relaxation": {"source": "a calculated one from the Alexandria database", "space_group": "Cmcm", "cell": {"a": 4.421, "b": 17.694, "c": 6.398}, "sites": [["Mg", "4c", 0, 0.1932, 0.25], ["Mg", "8f", 0, 0.4056, 0.503], ["In", "4c", 0, 0.0073, 0.25], ["Bi", "4c", 0, 0.8145, 0.25]]}}, "values": {"formation_energy_eV_per_atom": -0.138, "energy_above_hull_meV_per_atom": 82, "cohesive_energy_eV_per_atom": 2.27, "band_gap_eV": 0.0, "states_at_fermi_level_per_eV_per_atom": 0.31, "unenhanced_sommerfeld_coefficient_mJ_per_K2_per_mol_of_atoms": 0.73, "density_g_per_cm3": 5.48, "volume_Å3_per_atom": 24.03, "magnetic_order": "none", "formation_energy_with_spin_orbit_eV_per_atom": -0.129, "band_gap_with_spin_orbit_eV": 0.0, "states_at_fermi_level_with_spin_orbit_per_eV_per_atom": 0.32, "dimensions_of_bonding": 3, "is_polar": false, "nearest_neighbours_Å": {"Mg–Bi": 3.03, "Mg–In": 3.06}, "neighbours": {"Mg1": "4 Bi (2 at 3.03 and 2 at 3.17 Å), 4 Mg at 3.22 Å and 1 In at 3.23 Å", "Mg2": "4 In (2 at 3.06 and 2 at 3.24 Å), 2 Bi at 3.13 Å and 5 Mg at 3.15 to 3.26 Å", "In": "9 Mg (4 at 3.06, 1 at 3.23 and 4 at 3.24 Å), 2 In at 3.18 Å and 1 Bi at 3.38 Å [cuboctahedron]", "Bi": "8 Mg (2 at 3.03, 4 at 3.13 and 2 at 3.17 Å) and 1 In at 3.38 Å"}, "lowest_mixture_of_other_formulas": [{"formula": "Mg3Bi2", "space_group": "P-3m1", "share_of_atoms": 0.5, "formation_energy_eV_per_atom": -0.31, "structure_is_from": "the Materials Project"}, {"formula": "Mg2In", "space_group": "P-62m", "share_of_atoms": 0.3, "formation_energy_eV_per_atom": -0.126, "structure_is_from": "the Materials Project"}, {"formula": "MgIn", "space_group": "P4/mmm", "share_of_atoms": 0.2, "formation_energy_eV_per_atom": -0.136, "structure_is_from": "the Materials Project"}], "energy_above_that_mixture_meV_per_atom": 82}, "notes_on_the_results": {"notes": ["The values with spin–orbit coupling rest on a further run, with no atom moved. All the others leave it out. The coupling's change in the states at the Fermi level is only rough, above all near a band's edge, since its tetrahedra aren't corrected for the bands' curvature.", "No moments survive from a start with parallel spins."], "on_the_method": {"known_error": "On compounds with a large volume per atom in our tests, it missed measured formation enthalpies by 0.06 eV per atom and volumes by 1.7% on average. Its competing phases and elements may have used any of our builds. Put on one zero, their energies agreed within 0.13 meV per atom in nine of ten, but about one magnetic run in fifty ended in another state."}}, "run_times": {"relaxation_and_ground_state": ["The learned potential PET-MAD, first guess at the structure, which DFT may not use (10 atoms): 11 s on 4 vCPUs (AMD EPYC).", "r²SCAN+rVV10 single point, 2 runs (10 atoms): 14 s (162 k-points, light settings) and 15 s (48 k-points, spin-polarised) on 4 vCPUs (AMD EPYC).", "r²SCAN+rVV10 single point, 2 runs (10 atoms): 7 s (162 k-points, spin-polarised, light settings) and 9 s (360 k-points) on 16 vCPUs (AMD EPYC).", "r²SCAN+rVV10 relaxation (10 atoms, 162 k-points, 5 steps): 11 s on 16 vCPUs (AMD EPYC).", "r²SCAN+rVV10 single point with band energies (10 atoms, 200 k-points, bands at 168 k-points): 14 s on 16 vCPUs (AMD EPYC).", "r²SCAN+rVV10 single point with density of states (10 atoms, 135 k-points, 1,080-point k-mesh for the density of states): 9 s on 16 vCPUs (AMD EPYC).", "r²SCAN+rVV10+SOC single point with density of states (10 atoms, 135 k-points, 1,080-point k-mesh for the density of states): 30 s on 16 vCPUs (AMD EPYC).", "Together these used 24 vCPU-minutes."]}}